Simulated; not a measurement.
{"formula": "K3Ac3PuSe8", "space_group": "R-3m", "property": "magnetic ground state among collinear orders", "method": {"name": "r²SCAN+rVV10", "program": "dft", "known_error": "On compounds of Ce, Yb and the actinides in our tests, it told rightly whether a magnet has a net moment or is an antiferromagnet in 29 of 41, and gave moments to 30 of 43 that have no magnetic order."}, "notes": ["The moments are spins alone, and a site's is that within a sphere whose radius is about 0.4 of its atom's shortest bond.", "A label such as Se2 counts that element's sites, in the structure's order.", "The values with spin–orbit coupling rest on a further run, with no atom moved and the spins started along c. All the others leave it out. A small change in an actinide's spin doesn't show that the coupling matters little.", "A partly filled 5f shell has several states in r²SCAN, and a calculation can end in one that is up to 0.1 eV per atom above the lowest, with another gap and another ranking of the magnetic orders.", "The moments on plutonium are the spins alone, without the orbital moment, which opposes the spin and is usually as large or larger. The real moments on plutonium, and their order, may be quite different, or they may vanish. With five 5f electrons plutonium's real moment is about 1 μB at most, and with six it is zero, so a larger spin here doesn't mean a larger real moment.", "r²SCAN puts the filled 5f levels of plutonium too high and the empty ones too low, so the real gap may be much wider than r²SCAN's.", "With spin–orbit coupling a gap in r²SCAN+rVV10 is usually too narrow, so it needn't be nearer the real one than the gap without."], "caution": "Some of these results are doubtful; see the notes after them.", "values": {"magnetic_order": "antiferromagnetic", "kind_of_order_is_decided_in_this_method": false, "net_moment_μB_per_formula_unit": 0.0, "site_moments_μB": {"Pu": [4.21, -4.21], "Se2": [0.05, -0.05]}, "with_spin_orbit": {"sizes_of_spin_moments_μB": {"Pu": 3.98}}, "without_it_on_the_same_k_points": {"sizes_of_spin_moments_μB": {"Pu": 4.21}}, "list_of_orders_from_another_structure_or_filling": [{"order": "the ground state's order (spins opposed in 2/3 of the Pu–Pu pairs at 9.00 Å and 1/3 at 9.15 Å)", "energy_meV_per_magnetic_atom": -82}, {"order": "spins opposed in 2/3 of the Pu–Pu pairs at 9.00 Å and 2/3 at 9.15 Å", "energy_meV_per_magnetic_atom": -82}, {"order": "spins opposed in none of the Pu–Pu pairs at 9.00 Å and all at 9.15 Å", "energy_meV_per_magnetic_atom": -1.0}, {"order": "parallel spins", "energy_meV_per_magnetic_atom": 0}]}, "structure": {"cell": {"a": 8.963, "c": 22.76}, "sites": [["K", "9d", 0.5, 0, 0.5], ["Ac", "9e", 0.5, 0, 0], ["Pu", "3a", 0, 0, 0], ["Se", "6c", 0, 0, 0.2586], ["Se", "18h", 0.1541, 0.8459, 0.069]], "relaxed_in": "r²SCAN+rVV10", "starting_structure": "a calculated one from the Alexandria database"}, "ground_state": {"method": "r²SCAN+rVV10", "program": "dft", "energy_above_hull_meV_per_atom": 61}, "notes_on_the_results": {"notes": ["By their coarse meshes of k-points, the list's energies can be several meV off.", "The magnetic order is undecided, since the lowest states are too close to rank with confidence. One of them has a net moment of 4.0 μB per formula unit, and the values are for another. Spins are opposed in 2/3 of the Pu–Pu pairs at 8.96 Å and in 1/3 at 9.18 Å. The spins form alternating (101) layers, 7.3 Å apart. With its spins parallel, the net moment is 4.00 μB per formula unit, which counts the spin outside the spheres too.", "This is the lowest state found from four collinear starts. The list's distances and energies, per Pu, are from rougher runs with fewer k-points, on the structure to which parallel spins first relaxed. With the two compared states relaxed and with the full k-points, this state lies 0.5 meV per Pu below parallel spins. The gap depends on the order: in r²SCAN+rVV10 and on the same k-points, another state, with a net moment of 4.0 μB per formula unit, has a gap that is 0.10 eV narrower.", "Parallel spins gain 91 meV per Pu by a distortion that changes the crystal's symmetry, to which an opposed order led, and the comparison allows for that. Much of that gain may come from another filling of the f orbitals, and not from the atoms' moves.", "The list is from before parallel spins gained 91 meV per Pu, so its differences hold much of that gain, and aren't couplings of the spins.", "The ground state's band edges weren't searched for again with spin–orbit coupling, so its gap with that may be too wide.", "A run with spin–orbit coupling can settle in several states, so it was started both afresh and from the saved density of a run without the coupling. The start from the density gives the values with the coupling, since it ended 31 meV per Pu atom below the fresh start, which had a gap of 0.85 eV. These starts can't rule out a still lower state. Each run that read the density was on the DFT code, and its time includes a repeat of the run that saved it."]}}